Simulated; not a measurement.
{"formula": "Mn2NiRhN", "space_group": "P4/mmm", "property": "magnetocrystalline anisotropy and orbital moments", "method": {"name": "r²SCAN with spin–orbit coupling, in the projected form, by second variation, summed by tetrahedra, without the spins' canting", "program": "dft", "known_error": "On 20 ferromagnetic metals in our tests, given their measured structures and orders, it had the measured easy direction for 16 and the anisotropy constant within a factor of two for 10, but another order can reverse its sign. r²SCAN has no unique form for spins that can tilt. On 60 random magnets with small cells, in the DFT code but with smearing, older PAW data and coarser k-meshes, the spin–orbit part in its multicollinear form, which we trust less, differed from the projected form's by a median of 21%, and had the other sign for 6."}, "notes": ["The anisotropy is for 0 K, and includes the dipolar energy. We haven't tested the orbital moments against measurements.", "The remaining notes are on the crystal's structure and ground state.", "r²SCAN can give a metal moments that are too large, or that the real one lacks, and can choose the wrong order.", "r²SCAN's large moments on Mn made several metals' volumes over 5% too large in our tests."], "values": {"anisotropy_constant_MJ_per_m3": -1.66, "anisotropy_energy_meV_per_magnetic_atom": -0.3, "easy_plane_at_right_angles_to": "c", "direction_is_clear_of_the_k_point_error": true, "orbital_moments_μB": {"spins along c": {"Mn": 0.009}, "spins along a": {"Mn": 0.014}}}, "structure": {"cell": {"a": 3.917, "c": 3.76}, "sites": [["Mn", "2e", 0, 0.5, 0.5], ["Ni", "1a", 0, 0, 0], ["Rh", "1c", 0.5, 0.5, 0], ["N", "1b", 0, 0, 0.5]], "relaxed_in": "r²SCAN", "starting_structure": "a calculated one from the Alexandria database"}, "ground_state": {"method": "r²SCAN", "program": "dft", "energy_above_hull_meV_per_atom": 30, "magnetic_order": "antiferromagnetic"}, "notes_on_the_results": {"notes": ["In the calculated order, spins are opposed in all of the Mn–Mn pairs at 2.77 Å and in all at 3.76 Å. The real crystal's pattern can be another.", "Spin–orbit coupling is added to the collinear state by second variation. In r²SCAN the spin moments within atomic spheres are Mn ±3.13 μB.", "The spins lie in the plane at right angles to c. Along c they cost 0.299 meV per magnetic atom more, so K = −1.66 MJ/m³, to within about 0.06 from the k-points and how they are summed.", "In meV per magnetic atom, the energy along a less that along c is made of −0.349 from spin–orbit coupling in second variation with smearing, +0.004 from removing the smearing and +0.047 from the dipolar fields between the atoms (without a sample's shape). Half the change in each element's spin–orbit energy is Mn −0.060, Ni −0.104, Rh −0.175, N +0.004. That splits what two elements cause together equally between them, and would add up to the first part if second order were exact.", "Orbital moments are means over a site's atoms, projected on orthogonalised (Löwdin) atomic orbitals, in second variation, and positive where parallel to the atom's spin.", "The dipolar part is summed over the spin density of the run without spin–orbit coupling. It leaves out each atom's field on itself, taking an atom to be all the points that lie nearest to it. With touching spheres as the atoms, it would be +0.056 meV per magnetic atom, in place of +0.047.", "In its projected form, r²SCAN sees the spin density only along the direction that is being tested, so a tilt of the spins away from that direction has no exchange field. Symmetry lets the spins cant when they lie along some of these directions. The projected form leaves out the energy of that canting, which can exceed the whole anisotropy, and reverse its sign.", "The finest k-mesh has 3,456 points. The directions' energies are summed on it by tetrahedra, which have no smearing but converge more slowly with the k-mesh. The density, the spin and orbital moments and the elements' shares have a Gaussian smearing of 0.1 eV. The PAW data and the cutoff, of 561 eV, are the defaults of the DFT code."]}, "run_times": {"this_property": ["r²SCAN single point (10 atoms, 432 k-points, spin-polarised): 42 s on 4 vCPUs (Intel Xeon).", "NumPy and SciPy, dipolar sum over the spin density: 6 s on 4 vCPUs (Intel Xeon).", "r²SCAN single point with force-theorem magnetic anisotropy, continued from the converged state (10 atoms, 432 k-points, 3,456-point k-mesh for the non-self-consistent bands, spin-polarised): 5.9 min on 4 vCPUs (Intel Xeon).", "Together these used 27 vCPU-minutes."]}}